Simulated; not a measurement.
{"formula": "Ni2Sn2Sb", "space_group": "P2_1/m", "property": "relaxed structure and formation energy", "method": {"name": "r²SCAN", "program": "dft", "known_error": "On compounds other than oxides and halides in our tests, it missed measured formation enthalpies by 0.06 eV per atom and volumes by 1.6% on average. Its competing phases and elements may have used any of our builds. Put on one zero, their energies agreed within 0.13 meV per atom in nine of ten, but about one magnetic run in fifty ended in another state."}, "notes": ["A learned potential took the relaxation's first steps, and DFT finished it. No distortion of lower symmetry was looked for, except any that an order of spins or orbitals brings, so the crystal may be unstable against one.", "The values with spin–orbit coupling rest on a further run, with no atom moved. All the others leave it out.", "The hull is built from a list of measured and predicted phases of these elements, in the same method. Most of those were relaxed by a learned potential and then loosely by DFT, which in a few left the potential's cell as it was.", "In our tests the cohesive energies of 22 transition metals missed by 0.4 eV per atom on average, and a compound carries its elements' errors in proportion.", "The states at the Fermi level are averaged over about 0.1 eV.", "A label such as Ni1 counts that element's sites, in the structure's order.", "The formation energy is relative to ferromagnetic fcc Ni, grey Sn and rhombohedral Sb.", "Our list of phases has no other structure of this formula, so none was compared.", "r²SCAN puts grey tin, the reference for Sn, about 0.1 eV per atom too far below white tin, the metal (against the real difference in Mehl et al., arXiv:2010.07168). So a metal's formation energy can be about 0.1 eV too high for each Sn atom, as our fit to measured intermetallics also finds, with a wide scatter. That changes its energy above the hull only where elemental Sn is a competing phase."], "structure": {"cell": {"a": 5.193, "b": 4.002, "c": 9.104, "beta": 95.61}, "sites": [["Ni", "2e", 0.146, 0.25, 0.4682], ["Ni", "2e", 0.2715, 0.25, 0.1642], ["Sn", "2e", 0.6105, 0.25, 0.3886], ["Sn", "2e", 0.731, 0.25, 0.0406], ["Sb", "2e", 0.958, 0.25, 0.7238]], "relaxed_in": "r²SCAN", "before_relaxation": {"source": "a calculated one from the Alexandria database", "space_group": "P2_1/m", "cell": {"a": 5.26, "b": 4.045, "c": 9.175, "beta": 95.64}, "sites": [["Ni", "2e", 0.1463, 0.25, 0.4685], ["Ni", "2e", 0.2701, 0.25, 0.1638], ["Sn", "2e", 0.6103, 0.25, 0.3874], ["Sn", "2e", 0.7319, 0.25, 0.0406], ["Sb", "2e", 0.9558, 0.25, 0.7235]]}}, "values": {"formation_energy_eV_per_atom": -0.058, "energy_above_hull_meV_per_atom": 145, "cohesive_energy_eV_per_atom": 3.73, "band_gap_eV": 0.0, "states_at_fermi_level_per_eV_per_atom": 0.4, "unenhanced_sommerfeld_coefficient_mJ_per_K2_per_mol_of_atoms": 0.94, "density_g_per_cm3": 8.41, "volume_Å3_per_atom": 18.83, "magnetic_order": "none", "formation_energy_with_spin_orbit_eV_per_atom": -0.053, "band_gap_with_spin_orbit_eV": 0.0, "states_at_fermi_level_with_spin_orbit_per_eV_per_atom": 0.4, "dimensions_of_bonding": 3, "is_polar": false, "nearest_neighbours_Å": {"Ni–Sn": 2.56, "Ni–Sb": 2.59}, "neighbours": {"Ni1": "4 Sn (1 at 2.59, 2 at 2.64 and 1 at 2.80 Å), 3 Sb (1 at 2.61 and 2 at 2.68 Å) and 3 Ni (2 at 2.61 and 1 at 2.90 Å)", "Ni2": "5 Sn at 2.56 to 2.92 Å, 2 Sb at 2.59 Å and 1 Ni at 2.90 Å", "Sn1": "5 Ni at 2.56 to 2.80 Å, 3 Sn (2 at 3.14 and 1 at 3.29 Å) and 2 Sb at 3.24 Å", "Sn2": "4 Ni (2 at 2.73, 1 at 2.74 and 1 at 2.92 Å), 3 Sn (2 at 3.16 and 1 at 3.29 Å) and 3 Sb (1 at 3.22 and 2 at 3.25 Å)", "Sb": "5 Ni (2 at 2.59, 1 at 2.61 and 2 at 2.68 Å) and 5 Sn (1 at 3.22, 2 at 3.24 and 2 at 3.25 Å)"}, "lowest_mixture_of_other_formulas": [{"formula": "Ni2SnSb", "space_group": "Pmmn", "share_of_atoms": 0.8, "formation_energy_eV_per_atom": -0.254, "structure_is_by_analogy": true}, {"formula": "Sn", "share_of_atoms": 0.2}], "energy_above_that_mixture_meV_per_atom": 145}, "notes_on_the_results": {"notes": ["No lower state came from starting with parallel or opposed spins."]}, "run_times": {"relaxation_and_ground_state": ["The learned potential PET-OMat, first guess at the structure, which DFT may not use (10 atoms): 11 s on 4 vCPUs (AMD EPYC).", "r²SCAN single point, 3 runs (10 atoms): from 17 s (180 k-points, light settings) to 20 s (196 k-points, light settings) on 4 vCPUs (Intel Xeon), summing to 55 s.", "r²SCAN single point, 9 runs: from 7 s (10 atoms, 180 k-points, spin-polarised, light settings) to 19 s (20 atoms, 98 k-points, spin-polarised, light settings) on 16 vCPUs, summing to 1.9 min.", "r²SCAN relaxation (10 atoms, 210 k-points, 7 steps): 9 s on 16 vCPUs (AMD EPYC).", "r²SCAN single point with band energies (10 atoms, 252 k-points, bands at 330 k-points): 9 s on 16 vCPUs (AMD EPYC).", "r²SCAN single point with density of states (10 atoms, 108 k-points, 864-point k-mesh for the density of states): 23 s on 16 vCPUs (Intel Xeon).", "r²SCAN+SOC single point with density of states (10 atoms, 108 k-points, 864-point k-mesh for the density of states): 31 s on 16 vCPUs (AMD EPYC).", "Together these used 53 vCPU-minutes."]}}